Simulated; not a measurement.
{"formula": "SrCaSn", "space_group": "Pnma", "property": "Seebeck coefficient against doping and temperature", "of": {"carriers": "electrons"}, "method": {"name": "Boltzmann equation at a constant relaxation time, on HSE06's bands with spin–orbit coupling, as our own script fitted them to its levels and r²SCAN's", "program": "The DFT code and BoltzTraP2 26.3.1", "known_error": "In our tests on 16 doped crystals with gaps under 1 eV in r²SCAN, it missed 66 measured coefficients by 20 μV/K in the median, and nine in ten by under 70. Our checks add no k-points between the lines that a note describes, so a value can occasionally be off by several times what they show, above all where many bands cross near an edge, as in a supercell."}, "notes": ["Each mass is that of one parabolic band with as many electrons and the same conductivity or Seebeck coefficient. Those are of the electrons alone, and count the undoped crystal's own among them.", "The values without an axis are for grains of all orientations side by side.", "While one sign of carrier conducts, the coefficient depends on how the relaxation time changes with energy, and not on its length. The second set of values has scattering in proportion to the density of states, which in doped crystals missed measurements by more, nearly always falling short, and sometimes had the wrong sign.", "Doping only moves the Fermi level in the static crystal's bands, which is crude at 10²¹ per cm³. Phonon drag and polarons are left out, and whether the crystal can be so doped or so heated isn't calculated."], "caution": "Some of these results are doubtful; see the notes after them.", "structure": {"cell": {"a": 8.455, "b": 5.17, "c": 9.609}, "sites": [["Sr", "4c", 0.0211, 0.25, 0.1821], ["Ca", "4c", 0.1488, 0.25, 0.5714], ["Sn", "4c", 0.2652, 0.25, 0.8916]], "relaxed_in": "r²SCAN", "starting_structure": "a measured one from the Crystallography Open Database"}, "values": {"net_doping_per_cm3": [1e+18, 1e+19, 1e+20, 1e+21], "seebeck_coefficient_microvolt_per_K": {"300 K": [-362, -177, -83, -40], "600 K": [-489, -303, -164, -79], "900 K": [-326, -391, -232, -111]}, "seebeck_coefficient_with_scattering_by_density_of_states_microvolt_per_K": {"300 K": [-315, -130, 16, -7], "600 K": [-397, -204, -36, -9], "900 K": [-328, -268, -93, -11]}, "seebeck_coefficient_by_axis_microvolt_per_K": {"a": {"300 K": [-377, -190, -97, -56], "600 K": [-500, -332, -193, -102], "900 K": [42, -392, -268, -131]}, "b": {"300 K": [-359, -172, -67, -42], "600 K": [-474, -285, -143, -77], "900 K": [-444, -376, -213, -105]}, "c": {"300 K": [-372, -192, -127, -24], "600 K": [-539, -352, -200, -65], "900 K": [-477, -432, -256, -106]}}, "conductivity_over_relaxation_time_1e18_per_ohm_m_s": {"300 K": [0.11, 1.1, 8.6, 45], "600 K": [0.094, 0.9, 7.4, 44], "900 K": [0.17, 0.71, 6.1, 41]}, "conductivity_over_relaxation_time_by_axis_1e18_per_ohm_m_s": {"a": {"300 K": [0.037, 0.38, 3.5, 27], "600 K": [0.036, 0.35, 3.2, 27], "900 K": [0.13, 0.33, 3.0, 25]}, "b": {"300 K": [0.26, 2.5, 17, 71], "600 K": [0.2, 1.9, 14, 69], "900 K": [0.28, 1.3, 11, 64]}, "c": {"300 K": [0.047, 0.47, 5.4, 39], "600 K": [0.049, 0.49, 5.1, 36], "900 K": [0.1, 0.47, 4.5, 33]}}, "undoped_seebeck_coefficient_microvolt_per_K": {"300 K": -353, "600 K": -244, "900 K": -212}, "undoped_seebeck_coefficient_with_scattering_by_density_of_states_microvolt_per_K": {"300 K": -825, "600 K": -444, "900 K": -291}, "undoped_seebeck_coefficient_by_axis_microvolt_per_K": {"a": {"300 K": 797, "600 K": 378, "900 K": 202}, "b": {"300 K": -1071, "600 K": -581, "900 K": -412}, "c": {"300 K": -534, "600 K": -459, "900 K": -425}}, "undoped_conductivity_over_relaxation_time_1e18_per_ohm_m_s": {"300 K": 7.4e-06, "600 K": 0.0098, "900 K": 0.14}, "undoped_conductivity_over_relaxation_time_by_axis_1e18_per_ohm_m_s": {"a": {"300 K": 7.7e-06, "600 K": 0.0098, "900 K": 0.14}, "b": {"300 K": 1.2e-05, "600 K": 0.015, "900 K": 0.21}, "c": {"300 K": 2.8e-06, "600 K": 0.0044, "900 K": 0.077}}, "undoped_carriers_of_each_sign_per_cm3": {"300 K": 42000000000000.0, "600 K": 7.2e+16, "900 K": 1.4e+18}, "fermi_level_above_the_conduction_band_bottom_eV": {"300 K": [-0.04, 0.03, 0.17, 0.36], "600 K": [-0.16, -0.03, 0.13, 0.35], "900 K": [-0.26, -0.13, 0.07, 0.32]}, "conductivity_mass_in_electron_masses": {"300 K": [0.25, 0.25, 0.33, 0.62], "600 K": [0.3, 0.31, 0.38, 0.65], "900 K": [0.4, 0.41, 0.46, 0.69]}, "seebeck_mass_in_electron_masses": {"300 K": [0.36, 0.36, 0.63, 1.3], "600 K": [0.5, 0.52, 0.75, 1.4], "900 K": [0.75, 0.76, 0.91, 1.4]}, "highest_power_factor_over_relaxation_time_1e10_W_per_m_K2_s": {"300 K": 9.0, "600 K": 28, "900 K": 51}, "doping_at_that_power_factor_per_cm3": {"300 K": 4e+20, "600 K": 6e+20, "900 K": 7e+20}, "seebeck_coefficient_at_that_power_factor_microvolt_per_K": {"300 K": -61, "600 K": -99, "900 K": -126}, "with_a_coefficient_of_at_least_100_microvolt_per_K": {"highest_power_factor_over_relaxation_time_1e10_W_per_m_K2_s": {"300 K": 4.0, "600 K": 28}, "doping_at_that_power_factor_per_cm3": {"300 K": 4e+19, "600 K": 5e+20}, "seebeck_coefficient_at_that_power_factor_microvolt_per_K": {"300 K": -101, "600 K": -101}}, "gap_of_these_bands_eV": 0.64}, "ground_state": {"method": "r²SCAN", "program": "dft", "energy_above_hull_meV_per_atom": 0, "magnetic_order": "none"}, "notes_on_the_results": {"notes": ["The bands are r²SCAN's, corrected by a fit to HSE06's own levels at 48 k-points. Near the edges the fit misses a point that is left out of it by about 8 meV, on average.", "The bands have a gap of 0.64 eV, against a gap of 0.56 eV in r²SCAN with spin–orbit coupling. HSE06 was made self-consistent on a thin k-mesh, which can widen a narrow gap by about 0.05 eV.", "Within 0.3 eV of their bottom, the conduction bands have minima at Γ (one valley), at the zone-boundary point k = (0, 0.5, 0.5) (one valley, shared by 2 bands, 0.16 eV higher) and at a point near k = (0, 0.42, 0) (2 valleys, 0.22 eV higher). Here k is in the reciprocal axes of the conventional cell. Valleys with a barrier of under 15 meV between them count as one. Where two bands cross, the interpolation can make the crossing look like a valley.", "The sums count the calculated bands' states within 1.2 eV of the band edges, with BoltzTraP2's limit on the Fermi function's argument (fd._FD_XMAX) set to 60. For the second set, our script finds the mean squared velocity at each energy in bins of 0.005 meV, on up to eight randomly shifted k-meshes.", "BoltzTraP2 interpolated the bands from 644 k-points that symmetry leaves distinct, and misses further points near the edges by about 1 meV. The crystal's lattice planes lie up to 9.6 Å apart, so each k-point near a band edge was put on a line of 12 across the zone, at right angles to those planes. As a check, the sums were repeated with lines of half as many, and with a Fourier series that is smoother from one line to the next, each time with other random shifts. That changes the given tables of Seebeck coefficients and conductivities by 4% or less, with a coefficient's size taken as at least 86 μV/K and at most 500.", "The undoped crystal's own electrons and holes change the coefficient by 10 μV/K or more up to 10¹⁹ per cm³ at 900 K, and the second set's often at heavier doping and lower temperature too. Those values hang on the gap, and on giving electrons and holes the same relaxation time.", "The undoped values hang on the gap, and the coefficient above all on the assumption that electrons and holes have the same relaxation time. At 300 and 600 K they hold only for a perfect crystal, since a real one's defects can outnumber so few carriers.", "The highest power factor is sought among the dopings of 10¹⁷ to 10²¹ per cm³ that give the coefficient the carriers' own sign, and leave the Fermi level within 0.5 eV of the gap. At 300 and 600 K its coefficient is under 100 μV/K in size, so the carriers' own conduction of heat would leave a poor thermoelectric.", "The remaining notes are on the crystal's structure and ground state.", "At its size, the gap in r²SCAN is typically 20 to 40% too narrow, by our tests, and can be under half the real one."]}, "run_times": {"this_property": ["r²SCAN+SOC single point with band energies, 13 runs (12 atoms, 54 k-points): from 18 s (bands at 6 k-points) to 2.5 min (bands at 85 k-points) on 16 vCPUs, summing to 13 min.", "Gaussian-process model of a hybrid's correction to the bands, 4 runs: 1 to 2 s each on 4 vCPUs (AMD EPYC), summing to 5 s.", "HSE06+SOC single point with band energies, 3 runs (12 atoms, 8 k-points, light settings): from 3.5 min (bands at 12 k-points) to 4.8 min (bands at 18 k-points) on 16 vCPUs (AMD EPYC), summing to 13 min.", "BoltzTraP2, band interpolation and Boltzmann transport, 3 runs (12 atoms, 16 bands): from 18 s to 28 s (both of those: 644 irreducible k-points) on 4 vCPUs (AMD EPYC), summing to 71 s.", "BoltzTraP2, band interpolation and search for valleys (12 atoms, 16 bands, 224 irreducible k-points): 7 s on 4 vCPUs (AMD EPYC).", "Together these used 6.9 vCPU-hours."]}}